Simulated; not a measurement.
{"formula": "PbSe", "space_group": "P6_3/mmc", "property": "band gap", "method": {"name": "HSE06, without phonons or spin–orbit coupling, but for the values that name the coupling", "program": "dft", "known_error": "In our tests on 27 semiconductors to which it gave under 1 eV, HSE06 missed the measured gap by 0.2 eV on average."}, "notes": ["The change that spin–orbit coupling makes to the gap is from HSE06 made self-consistent with it.", "In our tests on 16 gaps under 4 eV, HSE06 with the coupling was 0.2 eV narrower than measured on average, and it can be 1 eV narrower in an ionic crystal."], "caution": "Some of these results are doubtful; see the notes after them.", "structure": {"cell": {"a": 4.196, "c": 7.605}, "sites": [["Pb", "2c", "1/3", "2/3", 0.25], ["Se", "2a", 0, 0, 0]], "relaxed_in": "r²SCAN+rVV10", "starting_structure": "a calculated one from the Alexandria database"}, "values": {"band_gap_eV": 0.32, "gap_type": "indirect", "valence_top_at": "Γ", "conduction_bottom_at": "M", "least_direct_gap_eV": 0.47, "least_direct_gap_at": "M", "band_gap_with_spin_orbit_eV": 0.0}, "measured": ["Measured on PbSe (Fm-3m): band gap 0.27 eV (powder, diffuse reflectance).", "Measured on PbSe (NaCl type, Fm-3m): band gap 0.26 eV (at L).", "Measured on PbSe (phase not stated): band gap 0.27 eV (300 K, direct, at L point).", "Measured on PbSe (rocksalt, Fm-3m): smallest direct gap 0.29 eV (300 K).", "Measured on PbSe (rocksalt, Fm-3m): smallest direct gap 0.29 eV (300 K, direct)."], "ground_state": {"method": "r²SCAN+rVV10", "program": "dft", "energy_above_hull_meV_per_atom": 96, "band_gap_eV": 0.13, "band_gap_with_spin_orbit_eV": 0.0, "magnetic_order": "none"}, "notes_on_the_results": {"notes": ["With the coupling, any gap is under 0.05 eV.", "The remaining notes are on the crystal's structure and ground state.", "The crystal lies 96 meV per atom above another structure of this formula, a measured one (COD 9011360) in space group Fm-3m."]}, "run_times": {"this_property": ["HSE06 single point with band energies, 2 runs (4 atoms, 196 k-points): 17 s (bands at 3 k-points) and 18 s (bands at 5 k-points) on 16 vCPUs (AMD EPYC).", "HSE06+SOC single point with band energies (4 atoms, 196 k-points, bands at 1 k-point): 78 s on 16 vCPUs (AMD EPYC).", "Together these used 30 vCPU-minutes."]}}